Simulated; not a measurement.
{"formula": "Hf2TiPd4As4", "space_group": "Pm", "property": "orbital make-up of the electronic states", "method": {"name": "r²SCAN, with Löwdin's projections of the states", "program": "our DFT code", "known_error": "In our tests on 61 crystals, our DFT code and VASP agreed within 0.05 eV on a centre and 1 point on a share nine times in ten, but another choice of orbitals often changes a share by 10 to 60% of itself, and typically moves a centre by 0.1 eV, or by 0.3 for an early metal's d and 0.7 for a metal's p."}, "notes": ["Our DFT code projects the states on free atoms' orbitals, made orthogonal by Löwdin's method, and our own script averages over energy, so counts and shares are approximate.", "A shell's centre is the mean energy of the middle 80% of its filled states, over all its element's atoms, and its marks are the means around their 10% and 90% points. Its count includes its share of the bonds, so a formally empty shell has one too.", "Energies are from the Fermi level, and states are counted down to −12 eV, or −17 for Hf 5d, Ti 3d, As 4s and As 4p. A shell may have gaps between its marks, so its centre is a mean and needn't be a level. Weight in a distant band can pull a mark far out, and the centre too.", "Densities of states are of both spins, and are converged to about 5%, except beside narrow peaks and in dips. Those at the Fermi level are averaged over about 0.1 eV, so beside a steep edge they take in its tail.", "The rest of the states lies in shells that aren't named, such as most elements' outer s, or in no orbital, as between the atoms. Most metals' empty p shells aren't projected on, so their neighbours' counts and shares take in part of that weight.", "These states are calculated without spin–orbit coupling, which would split Hf 5d."], "structure": {"cell": {"a": 6.578, "b": 3.856, "c": 7.632, "beta": 90.94}, "sites": [["Hf", "1a", 0, 0, 0], ["Hf", "1a", 0.4977, 0, 0.1342], ["Ti", "1b", 0.5801, 0.5, 0.5099], ["Pd", "1a", 0.4144, 0, 0.7583], ["Pd", "1a", 0.9033, 0, 0.3833], ["Pd", "1b", 0.1936, 0.5, 0.2594], ["Pd", "1b", 0.6811, 0.5, 0.8834], ["As", "1a", 0.3087, 0, 0.449], ["As", "1a", 0.8122, 0, 0.6916], ["As", "1b", 0.2713, 0.5, 0.9333], ["As", "1b", 0.7835, 0.5, 0.2027]], "relaxed_in": "r²SCAN", "starting_structure": "a calculated one from the Open Quantum Materials Database"}, "values": {"filled_shells": {"Hf 5d": {"electrons_per_atom": 3.1, "centre_eV": -3.27, "lower_mark_eV": null, "upper_mark_eV": -0.8}, "Ti 3d": {"electrons_per_atom": 2.8, "centre_eV": -2.26, "lower_mark_eV": -5.8, "upper_mark_eV": -0.7}, "Pd 4d": {"electrons_per_atom": 9.2, "centre_eV": -3.78, "lower_mark_eV": -5.7, "upper_mark_eV": -1.7}, "As 4s": {"electrons_per_atom": 1.5, "centre_eV": -12.1, "lower_mark_eV": -13.1, "upper_mark_eV": -7.1}, "As 4p": {"electrons_per_atom": 3.7, "centre_eV": -4.2, "lower_mark_eV": -6.5, "upper_mark_eV": -1.2}}, "states_at_the_fermi_level_per_eV_per_atom": 0.12, "mean_states_per_eV_per_atom_in_ranges_from_the_fermi_level": {"−1.5 to 0 eV": 0.48, "−0.3 to 0 eV": 0.13, "0 to 0.3 eV": 0.26, "0 to 1.5 eV": 0.63}, "shares_at_the_fermi_level_percent": {"Hf 5d": 35, "Ti 3d": 24, "Pd 4d": 19, "As 4p": 16, "As 4s": 1, "the rest": 5}, "states_at_the_fermi_level_per_eV_per_atom_of_its_element": {"Hf 5d": 0.22, "Ti 3d": 0.3, "Pd 4d": 0.062, "As 4s": 0.004, "As 4p": 0.051}}, "ground_state": {"method": "r²SCAN", "program": "our DFT code", "energy_above_hull_meV_per_atom": 27, "magnetic_order": "none"}, "notes_on_the_results": {"notes": ["Part of Hf 5d lies far down, among the s bands, which pull its lower mark down to −8.5 eV, so that isn't given as a value.", "Within 1.5 eV of the Fermi level the density of states, per eV and atom and averaged over about 0.1 eV, is highest (0.84) at −0.90 eV. Within 1.5 eV of the Fermi level it is lowest (0.10) at −0.05 eV."]}, "run_times": {"this_property": ["Our DFT code, r²SCAN single point with density of states (11 atoms, 270 k-points, 1,530-point k-mesh for the density of states): 1.9 min on 16 vCPUs (Intel Xeon)."]}}